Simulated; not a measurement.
{"formula": "Cs2AuF", "space_group": "Pnma", "property": "electric field gradients and quadrupole couplings", "method": {"name": "r²SCAN+rVV10", "program": "dft", "known_error": "These runs use's own PAW data, which differ from the ground state's."}, "notes": ["The gradients are for atoms at rest. Vzz is the tensor's principal value of largest size. A coupling is the size of eQVzz/h, for the isotope's tabulated quadrupole moment Q (Stone, IAEA, INDC(NDS)-0833, 2021). A site's number counts its element's sites in the structure's order.", "Spin–orbit coupling is left out, which can move the gradients at and beside Au. In our tests it moved some heavy elements' by next to nothing, and Bi's in Bi₂Se₃ by over half.", "The remaining notes are on the crystal's structure and ground state.", "In our tests on compounds of Rh, Ir, Pd, Pt or Au with oxygen or a halogen, the gap in r²SCAN+rVV10 was typically 30 to 50% narrower than HSE06's, which may itself be too wide."], "caution": "Some of these results are doubtful; see the notes after them.", "values": {"sites": {"Cs1": {"Vzz_1e21_V_per_m2": -14.9, "asymmetry": 0.1, "isotope": "133Cs", "quadrupole_coupling_size_MHz": 1.24, "highest_NQR_line_MHz": 0.265}, "Cs2": {"Vzz_1e21_V_per_m2": -9.82, "asymmetry": 0.96, "isotope": "133Cs", "quadrupole_coupling_size_MHz": 0.815, "highest_NQR_line_MHz": 0.157}, "Au": {"Vzz_1e21_V_per_m2": -2.65, "asymmetry": 0.49, "Vzz_axis": "towards a neighbouring F", "isotope": "197Au", "quadrupole_coupling_size_MHz": 35.0, "highest_NQR_line_MHz": 18.2}, "F": {"Vzz_1e21_V_per_m2": -0.4, "asymmetry": 0.68}}}, "structure": {"cell": {"a": 8.137, "b": 5.509, "c": 12.213}, "sites": [["Cs", "4c", 0.0841, 0.25, 0.1912], ["Cs", "4c", 0.1495, 0.25, 0.5542], ["Au", "4c", 0.1862, 0.25, 0.8649], ["F", "4c", 0.4146, 0.25, 0.1143]], "relaxed_in": "r²SCAN+rVV10", "starting_structure": "a calculated one from the Alexandria database"}, "ground_state": {"method": "r²SCAN+rVV10", "program": "dft", "energy_above_hull_meV_per_atom": 61, "magnetic_order": "none"}, "notes_on_the_results": {"notes": ["By Löwdin's projections in the DFT code, Au's d orbitals hold 9.83 electrons, and dxy + dx²−y² − (dxz + dyz)/2 − dz² is 0.00, with z along the axis of Vzz. These counts move charge from anions to cations, so they compare only between sites with like neighbours, and to about 0.03 electron. A positive imbalance makes Vzz more positive, but uneven p orbitals, which aren't counted, often outweigh it.", "The gradient at Au is less sure than the known error says. Those of linear gold(I) were 11 to 38% too small, and those of square-planar gold(III) up to 1.9 mm/s off, most of all where the measured one is near zero.", "Where the asymmetry is near 1, Vzz's sign and axis say little.", "The remaining notes are on the crystal's structure and ground state.", "The crystal's relaxation moved far from the starting structure."]}, "run_times": {"this_property": ["r²SCAN+rVV10 single point with electric field gradients (16 atoms, 105 k-points): 23 s on 4 vCPUs (Intel Xeon).", "r²SCAN+rVV10 single point (16 atoms, 105 k-points): 22 s on 16 vCPUs (Intel Xeon).", "Together these used 7.4 vCPU-minutes."]}}